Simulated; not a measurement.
{"formula": "CaSi(BO3)2", "space_group": "R-3", "property": "point defect", "of": {"defect": "N on O's site"}, "method": {"name": "r²SCAN supercell at one k-point, searched from several starting structures in PBEsol, corrected for its size, and set against HSE06's band edges", "program": "VASP 6.6.1, with our DFT code for the band edges and the permittivity, and pydefect 0.10.1 for the correction", "known_error": "Twenty-four acceptors' levels were 0.26 eV from measured ones on average, and mostly too deep; formation energies were 0.5 eV off for Schottky and Frenkel pairs, nearly all in halides, and a like calculation of neutral oxygen vacancies was 0.8 eV off."}, "notes": ["Charges from +1 to −1 were calculated, in a supercell of 110 atoms whose images lie 10.6 Å apart. There, at one mean-value k-point, away from Γ, VASP relaxed ten defect structures with PBEsol, and then, with r²SCAN, the best at each charge that the defect held. A relaxation stops, often at its first step in the second functional, once it is predicted to gain under 4 meV more in the first or 8 meV in the second, and that gain is counted. One that runs out of steps may have up to 50 meV left. The size correction (after Kumagai and Oba) uses a static permittivity of 7.3 to 9.0 by axis.", "Each charge's spin was chosen at a k-point that splits degenerate levels, and in PBEsol unless another came close there, so a higher one may be the true one. Only the nearest neighbours are listed, so longer bonds may be left out. HSE06 often makes so wide a gap too narrow, by a few tenths of an eV or, in the widest, by over 2 eV, so levels may lie further from one edge or both than is given, and one just inside the true gap may be missed. The edges' error also passes into the formation energies of charged states, and of those with a shallow or localised carrier.", "The remaining notes are on the crystal's structure and ground state.", "The gap in r²SCAN is typically 20 to 30% too narrow, by our tests."], "caution": "Some of these results are doubtful; see the notes after them.", "values": {"host_band_gap_eV": 7.85, "stable_charges": [1, 0, -1], "transition_levels": [{"charges": "+1/0", "above_valence_band_eV": 1.43, "below_conduction_band_eV": 6.42}, {"charges": "0/-1", "above_valence_band_eV": 3.54, "below_conduction_band_eV": 4.31}], "formation_energy_with_fermi_level_at_valence_band_top_eV": {"+1": 1.25, "0": 2.68, "-1": 6.22}, "formation_energy_with_fermi_level_in_mid_gap_eV": 2.3, "growth_for_these_energies": {"favours_the_defect": "most", "chemical_potentials_from_elements_at_0_K_eV": {"N": -1.03, "O": -3.28}, "in_equilibrium_with": ["the phases into which the crystal would decompose, in its place", "N₂ gas at 1000 K and 1 bar", "solid CaB₂O₄ from the Materials Project", "solid CaSi₂B₂O₈ from the Materials Project", "solid BN from the Materials Project", "solid Ca₂SiB₂O₇ from the Materials Project"]}, "unpaired_electrons": {"+1": 2, "0": 1, "-1": 0}, "capture_of_a_carrier": {"charge_before": 0, "captures": "electron", "zero_phonon_line_eV": 4.31, "relaxation_energy_eV": 1.33, "mean_phonon_energy_meV": 104, "huang_rhys_factor": 12.8, "classical_barrier_to_nonradiative_capture_eV": 1.66, "emission_peak_if_radiative_eV": 2.98, "emission_width_at_300_K_eV": 0.89}}, "structure": {"cell": {"a": 4.616, "c": 15.314}, "sites": [["Ca", "3a", 0, 0, 0], ["Si", "3b", 0, 0, 0.5], ["B", "6c", 0, 0, 0.2307], ["O", "18f", 0.0102, 0.4048, 0.9016]], "relaxed_in": "r²SCAN", "starting_structure": "a calculated one from the Open Quantum Materials Database"}, "ground_state": {"method": "r²SCAN", "program": "our DFT code", "energy_above_hull_meV_per_atom": 68, "magnetic_order": "none"}, "notes_on_the_results": {"notes": ["Aligned by the mean electrostatic potential, HSE06's valence-band top lies 0.89 eV below r²SCAN's, and its conduction-band bottom 0.22 eV above r²SCAN's, whose gap is 6.74 eV with the supercell's settings. Unless it is said below, a deep level stays put while those edges move, so its depth changes by that edge's shift.", "At a charge of −1, it has 1 B at 1.38 Å and 1 Si at 1.74 Å, where O had 1 B at 1.37 Å and 1 Si at 1.79 Å. At a charge of 0, with one unpaired electron and 77% of the atoms' spin on one N, it has 1 B at 1.43 Å and 1 Si at 1.83 Å, where O had 1 B at 1.37 Å and 1 Si at 1.79 Å. At a charge of +1, with two unpaired electrons and 67% of the atoms' spin on one N, it has 1 B at 1.47 Å and 1 Si at 1.87 Å, where O had 1 B at 1.37 Å and 1 Si at 1.79 Å.", "These energies put the crystal 68 meV per atom above its competing phases of other formulas, so it is taken as level with them, which narrows the chemical potentials' range or fixes them.", "At a charge of 0 the defect can capture an electron from the conduction-band bottom, which frees 4.31 eV. The atoms then move, by 1.9 amu^½ Å in mass-weighted distance, and give 1.33 eV to phonons, so the emission peaks at 2.98 eV. Of that relaxation, 0.43 eV is the correction for the cell's size, mostly for the ions' polarisation beyond it. The motion and its forces are only those within the cell. By the forces that set off that motion, the phonons' mean energy is 104 meV, and so the Huang–Rhys factor is 13. That makes the band 0.88 eV wide at half its height in the cold, and 0.89 eV at 300 K. The two states' parabolas cross 1.7 eV up, which is the classical barrier to capture without light. Any error in HSE06's gap passes into these energies. Stiff modes rule the phonons' mean energy, so the Huang–Rhys factor is a lower bound. The electron is taken from its band's edge, though by this method it first traps itself in this crystal, by 1.11 eV, which would lower the zero-phonon line by as much. In our tests in GaN, this method's emission peaks were 0.15 to 0.9 eV too low.", "N₂ and O₂ are taken as no richer than at 1000 K and 1 bar, and all else is at 0 K. With the Fermi level less than 1.63 eV below the conduction-band bottom its energy is below zero, so it would form until it had pushed the Fermi level back. No growth is in equilibrium with so unstable a crystal. Its own atoms' chemical potentials are on average 0.07 eV higher than those that are used, and one element's may be many times that, which would shift the formation energies, but not the levels."]}, "run_times": {"this_property": ["Our DFT code, r²SCAN single point (10 atoms, 100 k-points): 5 s on 4 vCPUs (AMD EPYC).", "Our DFT code, HSE06 single point with band energies (10 atoms, 4×4×4 k-mesh, bands at 2 k-points): 29 s on 16 vCPUs (AMD EPYC).", "Our DFT code, r²SCAN single point with band energies (10 atoms, 200 k-points, bands at 4 k-points): 9 s on 4 vCPUs (AMD EPYC).", "Our DFT code, r²SCAN DFPT Γ-point phonons, permittivity and Born charges with their ground state (10 atoms, 100 k-points, further k-points of its own for the field's response): 13 s on 16 vCPUs (AMD EPYC).", "pydefect, finite-size charge corrections, 11 runs: 2 to 3 s each on 4 vCPUs (AMD EPYC), summing to 30 s.", "Its runs, timed or not, include those on the perfect crystal, and any on an element, but not those behind its hull of competing phases."]}}